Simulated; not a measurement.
{"formula": "Cd5Te4S", "space_group": "R3m", "property": "Raman spectrum", "method": {"name": "harmonic modes at Γ, from force constants by displacements in r²SCAN+rVV10, and Born charges and Raman tensors by perturbation theory in r²SCAN, with Placzek's formula for a powder's areas at 532 nm and 300 K, off resonance", "program": "The DFT code, with our own scripts for the modes, their symmetries and their areas", "known_error": "In our tests on 40 insulators, half of 110 measured Raman lines were met within 1.4%, and nine in ten within 7%; the line of largest area was the one that is measured strongest in 8 of 10 crystals (whose spectra we took from memory), and no efficiency was set against a measured one."}, "notes": ["Strongest means of largest area. Widths aren't calculated, and a narrow line may stand taller.", "Only a few kinds of bond are examined in naming a mode's motion, so it may also stretch others.", "Stability away from Γ wasn't calculated.", "The values leave out spin–orbit coupling.", "The remaining notes are on the crystal's structure and ground state.", "Without spin–orbit coupling, a narrow gap in r²SCAN+rVV10 of a compound of Sb, Te, Hg or Tl can be too wide as well as too narrow.", "With spin–orbit coupling a gap in r²SCAN+rVV10 is usually too narrow, so it needn't be nearer the real one than the gap without."], "caution": "Some of these results are doubtful; see the notes after them.", "values": {"lines_allowed_by_symmetry": 18, "strongest_line_cm-1": 166, "strongest_line_percent_of_area": 29, "strongest_line_efficiency_1e-9_per_cm_per_sr": 830, "total_efficiency_1e-9_per_cm_per_sr": 2800, "lines": [{"frequency_cm-1": 20, "symmetry": "E", "area_percent_of_strongest": null, "kinetic_energy_and_motion": "Cd 52%, Te 47%"}, {"frequency_cm-1": 21, "symmetry": "E", "area_percent_of_strongest": null, "kinetic_energy_and_motion": "Cd 52%, Te 46%"}, {"frequency_cm-1": 25, "symmetry": "E", "area_percent_of_strongest": null, "kinetic_energy_and_motion": "Cd 53%, Te 47%"}, {"frequency_cm-1": 33, "symmetry": "E", "area_percent_of_strongest": null, "kinetic_energy_and_motion": "Cd 76%"}, {"frequency_cm-1": 60, "symmetry": "A1", "area_percent_of_strongest": 57, "kinetic_energy_and_motion": "Te 50%, Cd 50%"}, {"frequency_cm-1": 65, "symmetry": "A1", "area_percent_of_strongest": 2, "kinetic_energy_and_motion": "Cd 59%, Te 36%"}, {"frequency_cm-1": 105, "symmetry": "A1", "area_percent_of_strongest": 58, "kinetic_energy_and_motion": "Cd 61%, Te 38%"}, {"frequency_cm-1": 111, "symmetry": "A1", "area_percent_of_strongest": 16, "kinetic_energy_and_motion": "Cd 79%, Te 16%"}, {"frequency_cm-1": 146, "symmetry": "A1", "area_percent_of_strongest": 12, "kinetic_energy_and_motion": "Te 53%, Cd 47%"}, {"frequency_cm-1": 146, "symmetry": "E", "area_percent_of_strongest": 8, "kinetic_energy_and_motion": "Cd 52%, Te 47%"}, {"frequency_cm-1": 147, "symmetry": "E", "area_percent_of_strongest": 1, "kinetic_energy_and_motion": "Cd 51%, Te 49%"}, {"frequency_cm-1": 148, "symmetry": "E", "area_percent_of_strongest": 2, "kinetic_energy_and_motion": "Te 50%, Cd 49%"}, {"frequency_cm-1": 149, "symmetry": "E", "area_percent_of_strongest": 1, "kinetic_energy_and_motion": "Te 52%, Cd 48%"}, {"frequency_cm-1": 152, "symmetry": "A1", "area_percent_of_strongest": 28, "kinetic_energy_and_motion": "Te 57%, Cd 43%"}, {"frequency_cm-1": 160, "symmetry": "A1", "area_percent_of_strongest": 11, "kinetic_energy_and_motion": "Te 53%, Cd 46%"}, {"frequency_cm-1": 166, "symmetry": "A1", "area_percent_of_strongest": 100, "kinetic_energy_and_motion": "Cd 51%, Te 49%"}, {"frequency_cm-1": 181, "symmetry": "E", "area_percent_of_strongest": 27, "kinetic_energy_and_motion": "S 82%, Cd 16%; stretches Cd–S"}, {"frequency_cm-1": 272, "symmetry": "A1", "area_percent_of_strongest": 18, "kinetic_energy_and_motion": "S 85%; stretches Cd–S"}], "optical_modes_by_where_symmetry_allows_them": {"Raman and infrared": "9A1 + 9E"}, "mean_electronic_permittivity": 7.29}, "structure": {"cell": {"a": 4.513, "c": 55.361}, "sites": [["Cd", "3a", 0, 0, 0], ["Cd", "3a", 0, 0, 0.1949], ["Cd", "3a", 0, 0, 0.3898], ["Cd", "3a", 0, 0, 0.5974], ["Cd", "3a", 0, 0, 0.7923], ["Te", "3a", 0, 0, 0.1441], ["Te", "3a", 0, 0, 0.5466], ["Te", "3a", 0, 0, 0.7416], ["Te", "3a", 0, 0, 0.949], ["S", "3a", 0, 0, 0.3441]], "relaxed_in": "r²SCAN+rVV10", "starting_structure": "a calculated one from the Materials Project"}, "ground_state": {"method": "r²SCAN+rVV10", "program": "dft", "energy_above_hull_meV_per_atom": 31, "magnetic_order": "none"}, "notes_on_the_results": {"notes": ["Its lines under 50 cm⁻¹ aren't counted among the strongest, in the shares or in the efficiencies. They lie close to the laser's own line, and their areas go nearly as the inverse square of an unsure frequency. As calculated, and in percent of the strongest line above 50 cm⁻¹, those areas are 6 at 20, under 1 at 21, 2 at 25 and 10 at 33 cm⁻¹.", "In the vibration at 166 cm⁻¹, with the largest move of an atom taken as 0.1 Å, the first-order changes of length include +0.02 Å for Cd–S (2.53 to 2.67 Å long) and −0.13 to +0.19 Å for Cd–Te (2.80 to 2.82 Å long, and changing most at 2.81).", "For the three strongest lines above 50 cm⁻¹, the sites with at least 15% of the kinetic energy are: Cd5 (24%), Te3 (20%) and Cd4 (16%) in the A1 line at 166 cm⁻¹; Cd1 (23%), Cd4 (18%) and Te2 (17%) in the A1 line at 105 cm⁻¹; Te3 (20%), Cd5 (18%), Te4 (17%) and Cd4 (16%) in the A1 line at 60 cm⁻¹. An element's sites are numbered in the structure's order.", "With a least direct gap of only 0.70 eV in r²SCAN+rVV10, the Raman strengths are rough, and in our test a gap of 1.2 eV gave ZnO the wrong strongest line. They grow fast as a gap narrows, so any error in the gap shows in them, and a laser of 2.33 eV that is near the real gap, or above it, gives other strengths, by resonance.", "Polar modes are given at their transverse frequencies, with only the Raman area that is scattered within about 15 cm⁻¹ of those. Their longitudinal and oblique waves scatter at other frequencies, up to 281 cm⁻¹, and are left out of the lines, the total and the shares."]}, "run_times": {"this_property": ["r²SCAN+rVV10 finite-difference Γ-point phonons with their ground state (10 atoms, 128 k-points): 2.3 min on 16 vCPUs (AMD EPYC).", "r²SCAN DFPT permittivity and Born charges with their ground state (10 atoms, 128 k-points, further k-points of its own for the field's response): 8.9 min on 4 vCPUs (Intel Xeon 6975P-C).", "r²SCAN DFPT Raman tensors and χ⁽²⁾ with their ground state (10 atoms, 25 k-points, 675-point k-mesh for the density and further k-points of its own for the field's response): 13 min on 16 vCPUs (AMD EPYC).", "Together these used 4.8 vCPU-hours."]}}